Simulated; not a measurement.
{"title": "Diffusion of Zr through TaB₂, by Ta vacancies", "series": ["Guests in TaB₂, on the Ta site", "Zr in conducting borides, oxides and phosphides, on a metal's site"], "method": "Plane-wave PAW DFT in our DFT code, in a neutral periodic cell of the ideal crystal, of fixed size, at 0 K, with no zero-point energy or spin–orbit coupling. The learned potential PET-OMat-S 1.0 proposed starting structures, and gives none of the values. r²SCAN relaxed them with quicker settings: a 2×2×2 k-mesh, a smearing of 0.2 eV, coarser grids, larger cores for a host's late metals, and plane waves that fade out around 390 eV. r²SCAN's energies are single points at those structures, on a 6×6×5 mesh (interpolated from a coarser one) with that cutoff at 390 eV and a search for lower electronic and magnetic states, and are extrapolated from a smearing of 0.1 eV to none. PBEsol, RPBE and optB86b-vdW gave single points on the coarse mesh, with spin only where r²SCAN has moments and with those structures stretched to each one's own lattice, and take r²SCAN's correction for the mesh. Tantalum has 13 valence electrons.", "search": "The potential found 7 forms and tried 32 paths between them. r²SCAN then made 8 relaxations, screened the saddles that could matter by single points, and made 3 climbing-image elastic bands, from bent starts. No saddle's vibrations were calculated. The search allows one vacancy, within 5.6 Å of the guest, and at most one host atom on a wrong site, so it leaves out clusters of vacancies. This is diffusion through the perfect lattice, while in a real film grain boundaries are often much faster.", "definitions": "The migration barrier is the highest saddle of the lowest path found on which the guest can travel without end, over the defect's lowest form. The pair has to travel as a whole, so the vacancy must also get round the guest, or leave it and come back. A binding energy is positive where the two attract. The activation energies are the highest saddle over the lone guest on its site, with and without the cost of making the vacancy, and hold at low temperature while few guests are paired. But where a vacancy costs less than the binding energy, most guests on these sites are paired in equilibrium, so the one with equilibrium vacancies counts from the pair, and equals the migration barrier. Clusters aren't allowed for. A guest that prefers another sort of site has to pay that difference too. A removed host atom joins its own pure element (body-centred cubic Ta; α-rhombohedral B), so energies for different sites aren't for one equilibrium. A relaxation volume is by how much the defect would swell the crystal at a fixed shape (which the bulk modulus also assumes), and directions are on the conventional cell's three axes.", "known_errors": "Against measurements, the main method's activation energies with equilibrium vacancies, taken at a pure element's chemical potential or midway between the two and not at these records' narrower limits, were 51% off on average (2.25 eV, and at worst 101% too high, for Mo in MoSi₂) for 10 cases in TiC, ZrC, NbC, NiAl, MoSi₂, TiSi₂, CoSi₂ and TiN, and 9 were too high. That misses our mark for the values. The other functionals erred alike. The cell's size and the search's limits explain a part. The rest, which wasn't tested, is probably that real samples are off stoichiometry, and diffuse by clusters of defects or along boundaries. So diffusion in a real film may be many decades faster. The barrier wasn't checked apart from the other terms. In tests, a final mesh 1.6 times as dense moved 9 barriers by 0.01 eV on average (0.4% of their size, and 0.03 eV at most), and 21 vacancies' formation energies by 0.03 eV on average (1.4% of their size, and 0.13 eV at most). Cells of twice the size moved 14 barriers by 0.09 eV on average (3.0% of their size, and 0.39 eV at most), and 12 vacancies' formation energies by 0.07 eV on average (2.3% of their size, and 0.29 eV at most). VASP in our DFT code's place moved 7 barriers by 0.01 eV on average (0.3% of their size, and 0.02 eV at most), and 4 vacancies' formation energies by 0.01 eV on average (0.3% of their size, and 0.02 eV at most). The search can miss a lower path or form. Of 53 routes that a test searched again, twice as hard and with other potentials, 4 ended with a saddle or a resting form over 0.1 eV lower, and 2 with one that much higher, by up to 23% of the barrier. Binding energies are less sure in proportion. The denser mesh moved 7 of them by 0.03 eV on average (9% of their size, and 0.06 eV at most), and the larger cells moved 10 by 0.04 eV (10%, and 0.14 eV at most).", "host": {"name": "TaB₂", "structure": "AlB₂ type", "space_group": "P6/mmm (191)", "r²SCAN lattice constants, Å": [3.09, 3.09, 3.304], "r²SCAN bulk modulus, GPa": 315, "supercell": "192 sites, at least 12.36 Å from their images", "formation energy, eV per atom": {"r²SCAN": -0.68, "PBEsol": -0.71, "RPBE": -0.63, "optB86b-vdW": -0.66}, "r²SCAN mean Bader charges, e": {"Ta": 1.53, "B": -0.76}}, "values": {"migration barrier, eV": {"r²SCAN": 6.31, "PBEsol": 6.53, "RPBE": 6.08, "optB86b-vdW": 6.24}, "vacancy's formation energy, eV": {"against pure Ta": {"r²SCAN": 0.17, "PBEsol": 0.76, "RPBE": 0.18, "optB86b-vdW": 0.42}}, "binding energy of the lowest pair, eV": {"r²SCAN": 0.0, "PBEsol": 0.0, "RPBE": 0.0, "optB86b-vdW": 0.0}, "activation energy at a fixed concentration of vacancies, eV": {"r²SCAN": 6.31, "PBEsol": 6.54, "RPBE": 6.08, "optB86b-vdW": 6.25}, "r²SCAN binding energy of a pair 5.35 Å apart, eV": 0.0, "the path's highest hop that moves the guest": {"in which": "the guest moves 3.05 Å", "its top over the lowest pair, eV": {"r²SCAN": 6.31, "PBEsol": 6.53, "RPBE": 6.08, "optB86b-vdW": 6.24}}, "directions": "That barrier is for travel within the (0 0 1) plane or any equivalent. A vacancy that goes further than 5.6 Å from the guest wasn't tried, and might open more directions at that barrier.", "migration barrier in all three dimensions (an upper bound), eV": {"r²SCAN": 9.24, "PBEsol": 9.59, "RPBE": 8.74, "optB86b-vdW": 9.18}, "agreement": "r²SCAN, PBEsol, RPBE and optB86b-vdW put the migration barrier from 6.08 to 6.53 eV, a spread of 7% of r²SCAN's value."}, "rates": {"about": "Each is log₁₀ of a rate in s⁻¹, as ν exp(−E/kT) with that functional's energy. ν is 5.8 THz, the frequency in a sine-shaped well of the limiting hop's r²SCAN height, length and mass. That leaves out the entropy and the number of equivalent hops, which can add two or more decades, and an error of 0.1 eV is 0.75 decades at 400 °C.", "one pair's passages over the highest saddle": {"100 °C": {"r²SCAN": -72.5, "PBEsol": -75.4, "RPBE": -69.3, "optB86b-vdW": -71.6}, "400 °C": {"r²SCAN": -34.5, "PBEsol": -36.1, "RPBE": -32.7, "optB86b-vdW": -34.0}, "800 °C": {"r²SCAN": -16.9, "PBEsol": -17.9, "RPBE": -15.8, "optB86b-vdW": -16.6}}}, "the lowest form, in r²SCAN": {"form": "The guest is on a site of Ta, 0.0 Å from its centre. Empty site: Ta (5.3 Å from the guest).", "guest's nearest atoms' distances, Å": {"B": [2.45, 2.45, 2.45, 2.45, 2.45, 2.45, 2.45, 2.45, 2.46, 2.46, 2.46, 2.46], "Ta": [3.1, 3.1, 3.1, 3.1, 3.11, 3.11]}, "guest's Bader charge, e": 1.64, "guest's Bader volume, Å³": 10.7, "guest's moment, μB": 0.0, "relaxation volume, Å³": -1.4, "atoms around the guest (x y z from it, Å)": "B -1.55 -0.90 -1.67; B 1.55 -0.90 -1.67; B 1.55 -0.90 1.67; B -1.55 -0.90 1.67; B 1.56 0.90 -1.67; B -1.56 0.90 1.67; B -1.56 0.90 -1.67; B 1.56 0.90 1.67; B 0.00 1.80 1.67; B 0.00 1.80 -1.67; B 0.00 -1.81 -1.67; B 0.00 -1.81 1.67; Ta -3.10 0.00 0.00; Ta 3.10 0.00 0.00; Ta -1.54 -2.69 0.00; Ta 1.54 -2.69 0.00; Ta 1.55 2.69 0.00; Ta -1.55 2.69 0.00; Ta 0.00 -0.01 -3.31; Ta 0.00 -0.01 3.31"}, "the highest saddle, in r²SCAN": {"on a hop in which": "the guest moves 3.05 Å", "guest's nearest atoms' distances, Å": {"B": [2.18, 2.18, 2.18, 2.18, 2.83, 2.83], "Ta": [2.79, 2.8]}, "guest's Bader charge, e": 1.53, "guest's Bader volume, Å³": 12.7, "guest's moment, μB": 0.0, "relaxation volume, Å³": 5.1, "atoms around the guest (x y z from it, Å)": "B 0.83 -0.48 -1.96; B 0.83 -0.48 1.96; B -0.85 0.49 1.95; B -0.85 0.49 -1.95; Ta 2.41 -1.40 0.00; Ta -2.42 1.40 0.00; B 2.27 0.45 1.63; B 2.27 0.45 -1.63; B 0.74 -2.19 1.64; B 0.74 -2.19 -1.64; B -2.29 -0.44 1.63; B -2.29 -0.44 -1.63; B -0.76 2.20 1.64; B -0.76 2.20 -1.64"}, "path": {"about": "Energies here are r²SCAN's with the quicker settings, over form A, which is the lowest with the final ones. These hops can be repeated without end, and each round advances the guest by 1.55 Å along [1 0 0] on average.", "forms": {"A": {"energy, eV": 0.0, "form": "The guest is on a site of Ta, 0.0 Å from its centre. Empty site: Ta (5.3 Å from the guest)."}, "B": {"energy, eV": 0.2, "form": "The guest is on a site of Ta, 0.02 Å from its centre. Empty site: Ta (3.1 Å from the guest)."}}, "hops": [{"from": "A", "to": "B", "in which": "an atom of Ta moves 3.05 Å", "top, eV": 6.21}, {"from": "B", "to": "B", "in which": "the guest moves 3.05 Å", "top, eV": 6.22}, {"from": "B", "to": "A", "in which": "an atom of Ta moves 3.05 Å", "top, eV": 6.21}]}, "notes_on_the_results": {"doubts": ["In r²SCAN this ideal crystal would gain by forming vacancies at any chemical potentials, so a real one probably differs from it, and nothing is given for an equilibrium."]}, "run_times": ["r²SCAN relaxation of the perfect supercell, in our DFT code (192 atoms): 106 s on 16 vCPUs (AMD EPYC).", "r²SCAN single points at the full cutoff, on the fine mesh with a search for lower electronic states, and on the coarse mesh, in our DFT code, 2 runs (191 to 192 atoms): 726 to 793 s each on 16 vCPUs (AMD EPYC).", "single points in PBEsol, RPBE, optB86b-vdW, in our DFT code, 2 runs (191 to 192 atoms): 202 to 213 s each on 8 vCPUs (AMD EPYC).", "relaxations of a reference crystal or molecule in each functional, in our DFT code, 8 runs (1 to 36 atoms): 5 to 49 s each on 8 vCPUs (AMD EPYC).", "a search for forms and paths with the learned potential PET-OMat-S 1.0, which only proposes structures (191 atoms): 758 s on 8 vCPUs (Intel Xeon).", "a stretch of the search for the lowest path, which is many r²SCAN relaxations and elastic bands, in our DFT code (191 atoms): 107 s on one H100.", "r²SCAN single points at the full cutoff, on the fine mesh with a search for lower electronic states, and on the coarse mesh, in our DFT code, 6 runs (191 to 192 atoms): 32 to 49 s each on one H100.", "single points in PBEsol, RPBE, optB86b-vdW, in our DFT code, 2 runs (191 to 192 atoms): 13 to 49 s each on one H100.", "a search for single sites' forms with the learned potential PET-OMat-S 1.0, which only proposes structures, 2 runs (191 to 192 atoms): 66 to 785 s each on 4 vCPUs (AMD EPYC, Intel Xeon).", "r²SCAN relaxations of one site, in our DFT code, 2 runs (191 to 192 atoms): 107 to 142 s each on 8 vCPUs (AMD EPYC, AMD EPYC 9755)."]}